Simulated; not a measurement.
{"formula": "NaMnScTe3", "space_group": "Cmcm", "property": "band gap", "method": {"name": "HSE06, without phonons or spin–orbit coupling, but for the values that name the coupling", "program": "dft", "known_error": "In our tests on eight chalcogenides of divalent manganese, HSE06 missed the measured gap by 0.3 eV on average, and was about 1 eV too narrow in the one oxide."}, "notes": ["Whether the gap is direct is judged in the zone of the magnetic cell, which is twice as large as the crystal's primitive cell and folds its bands.", "That is with the moments along c, and is only an estimate, since a magnet's band edges may be other states in the two methods.", "The remaining notes are on the crystal's structure and ground state.", "r²SCAN+rVV10 can choose the wrong magnetic order, or give one to a crystal that really has none."], "caution": "The crystal's structure or ground state is in some doubt; see the notes after the results.", "structure": {"cell": {"a": 4.18, "b": 14.518, "c": 11.199}, "sites": [["Na", "4c", 0, 0.2377, 0.25], ["Mn", "4c", 0, 0.5295, 0.25], ["Sc", "4a", 0, 0, 0], ["Te", "4c", 0, 0.9138, 0.25], ["Te", "8f", 0, 0.3646, 0.557]], "relaxed_in": "r²SCAN+rVV10", "starting_structure": "a calculated one from the Open Quantum Materials Database"}, "values": {"band_gap_eV": 1.79, "gap_type": "indirect", "least_direct_gap_eV": 1.83, "band_gap_with_spin_orbit_eV": 1.62}, "ground_state": {"method": "r²SCAN+rVV10", "program": "dft", "energy_above_hull_meV_per_atom": 46, "band_gap_eV": 1.29, "band_gap_with_spin_orbit_eV": 1.11, "magnetic_order": "antiferromagnetic"}, "notes_on_the_results": {"notes": ["The gap with spin–orbit coupling is HSE06's, less the 0.17 eV that the coupling takes from the gap in r²SCAN+rVV10 on this structure.", "The remaining notes are on the crystal's structure and ground state.", "The ground state's band edges weren't searched for again with spin–orbit coupling, so its gap with that may be too wide."]}, "run_times": {"this_property": ["HSE06 single point with band energies (24 atoms, 12 k-points, bands at 8 k-points, spin-polarised): 1.9 min on 32 vCPUs (Intel Xeon)."]}}